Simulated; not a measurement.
{"formula": "Ti2Fe2Pt2GaAl", "space_group": "P-4m2", "property": "magnetic ground state among collinear orders", "method": {"name": "r²SCAN", "program": "dft", "known_error": "On metals of V to Ni other than oxides and halides in our tests, it told rightly whether a magnet has a net moment or is an antiferromagnet in 82 of 96, made strong magnets' net moments 14% too large on average, and gave moments to 13 of 22 that have no magnetic order. Its competing phases and elements may have used any of our builds. Put on one zero, their energies agreed within 0.13 meV per atom in nine of ten, but about one magnetic run in fifty ended in another state."}, "notes": ["The moments are spins alone, and a site's is that within a sphere whose radius is about 0.4 of its atom's shortest bond.", "The values with spin–orbit coupling rest on a further run, with no atom moved and the spins started along c. All the others leave it out.", "r²SCAN puts the magnetic metals Cr, Fe and Co too low in energy beside many of their compounds, so one that has been made can seem unstable, most of all where that element is among its competing phases.", "Plain r²SCAN's moments in the antiferromagnetic metals that we tested were about right where the measured ones are large, but 1 to 2 μB too high where those are about 2 μB or less. Plain r²SCAN also gives moments, small or large, to many metals that have no magnetic order."], "caution": "Some of these results are doubtful; see the notes after them.", "values": {"magnetic_order": "antiferromagnetic", "kind_of_order_is_decided_in_this_method": true, "net_moment_μB_per_formula_unit": 0.0, "site_moments_μB": {"Fe": [2.09, -2.09], "Pt": [0.07, -0.07]}, "with_spin_orbit": {"sizes_of_spin_moments_μB": {"Fe": 2.12}}, "without_it_on_the_same_k_points": {"sizes_of_spin_moments_μB": {"Fe": 2.12}}, "list_of_orders": [{"order": "the ground state's order (spins opposed in half of the Fe–Fe pairs at 4.27 Å, 3/4 at 4.30 Å and none at 6.05 Å)", "energy_meV_per_magnetic_atom": -109}, {"order": "spins opposed in all of the Fe–Fe pairs at 4.27 Å, half at 4.30 Å and none at 6.05 Å", "energy_meV_per_magnetic_atom": -105}, {"order": "spins opposed in half of the Fe–Fe pairs at 4.27 Å, 3/4 at 4.30 Å and all at 6.05 Å", "energy_meV_per_magnetic_atom": -62}, {"order": "spins opposed in all of the Fe–Fe pairs at 4.27 Å, none at 4.30 Å and all at 6.05 Å", "energy_meV_per_magnetic_atom": -6.4}, {"order": "parallel spins", "energy_meV_per_magnetic_atom": 0}]}, "structure": {"cell": {"a": 4.293, "c": 6.058}, "sites": [["Ti", "1a", 0, 0, 0], ["Ti", "1c", 0.5, 0.5, 0.5], ["Fe", "2g", 0, 0.5, 0.2476], ["Pt", "2g", 0, 0.5, 0.7448], ["Ga", "1b", 0.5, 0.5, 0], ["Al", "1d", 0, 0, 0.5]], "relaxed_in": "r²SCAN", "starting_structure": "a calculated one from the Open Quantum Materials Database"}, "ground_state": {"method": "r²SCAN", "program": "dft", "energy_above_hull_meV_per_atom": 22}, "notes_on_the_results": {"notes": ["By their coarse meshes of k-points, the list's energies can be several meV off.", "Spins are opposed in half of the Fe–Fe pairs at 4.27 Å and in all at 4.29 Å. The spins form alternating (110) layers, 3.0 Å apart.", "This is the lowest state found from 15 collinear starts. The list's distances and energies, per Fe, are from rougher runs with fewer k-points, on the structure relaxed from parallel spins. With the two compared states relaxed and with the full k-points, this state lies 108 meV per Fe below parallel spins. The list leaves out further states, from +0.7 up.", "In its magnetic order, a distortion strains the crystal by up to 0.3%, which is averaged out in the structure that is given."]}}